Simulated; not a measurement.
{"material": "Ca(001) on Ta₂C(0001) (anti-CdI₂ structure)", "family": "metal films on conducting carbides and nitrides", "design": {"metal": "Ca(001)", "substrate": "Ta2C(0001)"}, "interface": "Ca(001) on Ta₂C(0001) (anti-CdI₂ structure)", "metal_structure": "fcc", "model": "A clean film on a clean face, at 0 K. It is strained to a common cell with at least six of its atoms to a layer, and never to a smaller one or a multiple of that, even where the two lattices match, so it usually meets the face at many different sites. The work of adhesion is the work to part them, or twice the metal's surface energy if that is less. The contact angle follows from it by the Young–Dupré equation.", "method": "r²SCAN+rVV10 with PAW at 450 eV, in the DFT code. The learned potential PET-MAD searched for the face's reconstruction and the film's placing, and DFT relaxed the lowest that it found, with the ceramic's lower half held and the film's outer layers rigid. There is no dipole correction. Each material's crystal and surface energy, and an insulator's band edges, were calculated once beforehand, and aren't among this design's timed runs.", "check_against_measurements": {"summary": "The work of adhesion was compared with published wetting, mostly read at second hand (Samsonov 1980, Xiao 1996, Nicholas 1998, Frage 2002, and others). Nearly all is of liquid drops, whose works were divided by 0.78, the median ratio of the liquids' measured tensions to the calculated surface energies. Only six pairs on these crystals were scored, too few for a verdict. Changes between Ag, Cu, Co and Ni on TiN were 0.89 J/m² off, against 1.68 for predicting none. The one change of substrate was 2.7 J/m² off, against a single doubtful angle for Co on ZrN, so the least change is supported only for a change of metal. On TiN and TiC, Ag, Cu, Co and Sn came out 0.5 to 1.2 J/m² too high. Pairs that reacted in the laboratory or were disputed were left out, though some are allowed here, such as Co on TiC. The angle was not scored, and the height is unchecked. Those six are all on the rock salt structure. Two that were found later, Cu on Mo₂C and Ag on Ti₂SnC, were missed by 0.1 and 0.2 J/m². The second was calculated to wet fully, so its value is just twice silver's surface energy. The other structures are unchecked, as are films of Sb, Bi and compounds.", "properties": {"work of adhesion": {"bar": "missed, with an error in a change of 1.30 J/m² where at most 0.45 was allowed, on 4 independent changes where 8 were needed", "least_change_taken_as_resolved": "1.5 J/m²"}}}, "work_of_adhesion_J_per_m2": 1.1, "work_to_part_J_per_m2": 2.07, "work_to_part_before_sides_relax_J_per_m2": 2.14, "work_to_part_by_PET_MAD_J_per_m2": 1.93, "given_back_as_sides_relax_J_per_m2": {"film": 0.04, "ceramic": 0.03}, "contact_angle_degrees": 0, "metal_surface_energy_J_per_m2": 0.55, "ceramic_surface_energy_mean_of_both_faces_J_per_m2": 3.41, "first_layer_above_highest_ceramic_atom_angstrom": 2.82, "first_layer_to_nearest_ceramic_atom": {"Ca–Ta": {"least_angstrom": 3.0, "mean_angstrom": 3.16, "film_atoms": 8, "film_atoms_near_the_least": 8, "near_means_within_angstrom": 0.35}, "Ca–C": {"least_angstrom": 4.16, "mean_angstrom": 4.26, "film_atoms": 8, "film_atoms_near_the_least": 8, "near_means_within_angstrom": 0.35}}, "in_the_top_angstrom_of_a_cell_of_the_bare_face": "1 Ta", "area_angstrom2": 125.1, "film_principal_strains": [0.0274, -0.0114], "angle_as_laid_between_film_shortest_in_plane_bond_and_face_shortest_repeat_degrees": 0.0, "k_mesh": [2, 2, 1], "crystals": ["Ta₂C is indexed in P-3m1, with a = 3.103 Å, c = 4.933 Å, as DFT relaxed it. It started from the Crystallography Open Database's entry 8101059, which PET-MAD relaxed first."], "structure_relaxed_by_PET_MAD": {"cell_angstrom": [[-3.103, -10.748, 0.0], [10.86, -2.687, 0.0], [0.0, 0.0, 29.764]], "elements": ["Ta", "Ta", "Ta", "Ta", "Ta", "Ta", "Ta", "Ta", "Ta", "Ta", "Ta", "Ta", "Ta", "Ta", "Ta", "C", "C", "C", "C", "C", "C", "C", "C", "C", "C", "C", "C", "C", "C", "C", "Ta", "Ta", "Ta", "Ta", "Ta", "Ta", "Ta", "Ta", "Ta", "Ta", "Ta", "Ta", "Ta", "Ta", "Ta", "Ta", "Ta", "Ta", "Ta", "Ta", "Ta", "Ta", "Ta", "Ta", "Ta", "Ta", "Ta", "Ta", "Ta", "Ta", "C", "C", "C", "C", "C", "C", "C", "C", "C", "C", "C", "C", "C", "C", "C", "Ta", "Ta", "Ta", "Ta", "Ta", "Ta", "Ta", "Ta", "Ta", "Ta", "Ta", "Ta", "Ta", "Ta", "Ta", "Ca", "Ca", "Ca", "Ca", "Ca", "Ca", "Ca", "Ca", "Ca", "Ca", "Ca", "Ca", "Ca", "Ca", "Ca", "Ca", "Ca", "Ca", "Ca", "Ca", "Ca", "Ca", "Ca", "Ca", "Ca", "Ca", "Ca", "Ca", "Ca", "Ca", "Ca", "Ca"], "positions_angstrom": [[4.656, -9.854, 5.5], [1.553, -9.854, 5.5], [-1.55, -9.854, 5.5], [6.207, -7.166, 5.5], [3.104, -7.166, 5.5], [0.001, -7.166, 5.5], [7.758, -9.854, 5.5], [7.758, -4.479, 5.5], [4.656, -4.479, 5.5], [1.553, -4.479, 5.5], [9.31, -7.166, 5.5], [6.207, -1.792, 5.5], [3.104, -1.792, 5.5], [0.001, -1.792, 5.5], [6.207, -12.541, 5.5], [6.206, -10.749, 6.71], [3.104, -10.749, 6.71], [0.001, -10.749, 6.71], [7.758, -8.062, 6.71], [4.655, -8.062, 6.71], [1.552, -8.062, 6.71], [-1.551, -8.062, 6.71], [9.309, -5.375, 6.71], [6.206, -5.375, 6.71], [3.104, -5.375, 6.71], [0.001, -5.375, 6.71], [7.758, -2.688, 6.71], [4.655, -2.688, 6.71], [1.552, -2.688, 6.71], [0.001, -0.0, 6.71], [3.103, -8.957, 7.956], [0.0, -8.957, 7.956], [7.757, -11.644, 7.956], [4.654, -6.27, 7.956], [1.551, -6.27, 7.956], [-1.551, -6.27, 7.956], [6.206, -8.957, 7.956], [6.206, -3.583, 7.956], [3.103, -3.583, 7.956], [0.0, -3.583, 7.956], [7.757, -6.27, 7.956], [1.551, -11.644, 7.956], [1.551, -0.896, 7.956], [9.308, -3.583, 7.956], [4.654, -11.644, 7.956], [4.665, -9.846, 10.418], [1.552, -9.853, 10.389], [-1.558, -9.852, 10.4], [6.192, -7.177, 10.399], [3.11, -7.156, 10.414], [0.011, -7.162, 10.383], [7.739, -9.858, 10.398], [7.765, -4.472, 10.383], [4.652, -4.484, 10.399], [1.559, -4.471, 10.414], [9.323, -7.157, 10.38], [6.206, -1.79, 10.389], [3.102, -1.791, 10.4], [0.011, -1.789, 10.414], [6.217, -12.539, 10.415], [6.208, -10.748, 11.666], [3.102, -10.75, 11.638], [0.003, -10.744, 11.633], [7.747, -8.068, 11.619], [4.657, -8.062, 11.667], [1.558, -8.055, 11.638], [-1.56, -8.06, 11.624], [9.331, -5.366, 11.635], [6.206, -5.384, 11.626], [3.106, -5.373, 11.672], [0.022, -5.361, 11.634], [7.764, -2.688, 11.638], [4.662, -2.688, 11.633], [1.558, -2.685, 11.678], [7.763, -13.436, 11.672], [3.089, -8.973, 12.857], [-0.008, -8.932, 12.826], [7.767, -11.634, 12.921], [4.669, -6.27, 12.918], [1.546, -6.282, 12.907], [-1.545, -6.255, 12.772], [6.217, -8.953, 12.96], [6.223, -3.608, 12.831], [3.129, -3.576, 12.871], [0.001, -3.586, 12.935], [7.78, -6.28, 12.778], [1.549, -11.646, 12.859], [1.574, -0.883, 12.876], [9.296, -3.586, 12.897], [4.637, -11.655, 12.854], [-1.173, -15.364, 15.73], [-3.09, -12.074, 15.738], [4.196, -16.671, 15.689], [2.343, -13.305, 15.712], [0.452, -10.073, 15.714], [-4.606, -17.486, 15.69], [5.892, -11.33, 15.766], [0.802, -18.705, 15.764], [-1.928, -18.059, 18.699], [-3.881, -14.712, 18.687], [3.529, -19.386, 18.695], [1.579, -16.029, 18.693], [-0.36, -12.679, 18.709], [-2.292, -9.32, 18.694], [5.059, -14.03, 18.702], [3.131, -10.662, 18.713], [-1.142, -15.361, 21.489], [-3.081, -12.002, 21.489], [4.288, -16.705, 21.489], [2.349, -13.346, 21.489], [0.41, -9.987, 21.489], [-4.632, -17.377, 21.489], [5.84, -11.331, 21.489], [0.798, -18.72, 21.489], [-1.917, -18.048, 24.264], [-3.856, -14.69, 24.264], [3.513, -19.392, 24.264], [1.574, -16.033, 24.264], [-0.366, -12.674, 24.264], [-2.305, -9.315, 24.264], [5.064, -14.018, 24.264], [3.125, -10.659, 24.264]]}, "structure_relaxed_by_DFT": {"cell_angstrom": [[-3.103, -10.748, 0.0], [10.86, -2.687, 0.0], [0.0, 0.0, 29.764]], "elements": ["Ta", "Ta", "Ta", "Ta", "Ta", "Ta", "Ta", "Ta", "Ta", "Ta", "Ta", "Ta", "Ta", "Ta", "Ta", "C", "C", "C", "C", "C", "C", "C", "C", "C", "C", "C", "C", "C", "C", "C", "Ta", "Ta", "Ta", "Ta", "Ta", "Ta", "Ta", "Ta", "Ta", "Ta", "Ta", "Ta", "Ta", "Ta", "Ta", "Ta", "Ta", "Ta", "Ta", "Ta", "Ta", "Ta", "Ta", "Ta", "Ta", "Ta", "Ta", "Ta", "Ta", "Ta", "C", "C", "C", "C", "C", "C", "C", "C", "C", "C", "C", "C", "C", "C", "C", "Ta", "Ta", "Ta", "Ta", "Ta", "Ta", "Ta", "Ta", "Ta", "Ta", "Ta", "Ta", "Ta", "Ta", "Ta", "Ca", "Ca", "Ca", "Ca", "Ca", "Ca", "Ca", "Ca", "Ca", "Ca", "Ca", "Ca", "Ca", "Ca", "Ca", "Ca", "Ca", "Ca", "Ca", "Ca", "Ca", "Ca", "Ca", "Ca", "Ca", "Ca", "Ca", "Ca", "Ca", "Ca", "Ca", "Ca"], "positions_angstrom": [[4.656, -9.854, 5.5], [1.553, -9.854, 5.5], [-1.55, -9.854, 5.5], [6.207, -7.166, 5.5], [3.104, -7.166, 5.5], [0.001, -7.166, 5.5], [7.758, -9.854, 5.5], [7.758, -4.479, 5.5], [4.656, -4.479, 5.5], [1.553, -4.479, 5.5], [9.31, -7.166, 5.5], [6.207, -1.792, 5.5], [3.104, -1.792, 5.5], [0.001, -1.792, 5.5], [6.207, -12.541, 5.5], [6.206, -10.749, 6.71], [3.104, -10.749, 6.71], [0.001, -10.749, 6.71], [7.758, -8.062, 6.71], [4.655, -8.062, 6.71], [1.552, -8.062, 6.71], [-1.551, -8.062, 6.71], [9.309, -5.375, 6.71], [6.206, -5.375, 6.71], [3.104, -5.375, 6.71], [0.001, -5.375, 6.71], [7.758, -2.688, 6.71], [4.655, -2.688, 6.71], [1.552, -2.688, 6.71], [0.001, -0.0, 6.71], [3.103, -8.957, 7.956], [0.0, -8.957, 7.956], [7.757, -11.644, 7.956], [4.654, -6.27, 7.956], [1.551, -6.27, 7.956], [-1.551, -6.27, 7.956], [6.206, -8.957, 7.956], [6.206, -3.583, 7.956], [3.103, -3.583, 7.956], [0.0, -3.583, 7.956], [7.757, -6.27, 7.956], [1.551, -11.644, 7.956], [1.551, -0.896, 7.956], [9.308, -3.583, 7.956], [4.654, -11.644, 7.956], [4.664, -9.848, 10.431], [1.555, -9.853, 10.414], [-1.559, -9.854, 10.418], [6.196, -7.174, 10.421], [3.112, -7.16, 10.435], [0.01, -7.162, 10.407], [7.745, -9.858, 10.422], [7.765, -4.473, 10.407], [4.65, -4.484, 10.417], [1.56, -4.473, 10.44], [9.321, -7.159, 10.404], [6.208, -1.79, 10.415], [3.1, -1.793, 10.417], [0.01, -1.788, 10.439], [6.215, -12.535, 10.434], [6.21, -10.748, 11.686], [3.098, -10.752, 11.653], [0.0, -10.746, 11.64], [7.746, -8.069, 11.642], [4.656, -8.058, 11.686], [1.554, -8.06, 11.653], [-1.56, -8.062, 11.639], [9.325, -5.367, 11.656], [6.203, -5.381, 11.638], [3.1, -5.371, 11.686], [0.016, -5.364, 11.657], [7.758, -2.687, 11.653], [4.658, -2.688, 11.64], [1.55, -2.689, 11.69], [7.759, -13.44, 11.685], [3.087, -8.978, 12.88], [-0.014, -8.944, 12.853], [7.767, -11.651, 12.934], [4.656, -6.257, 12.93], [1.546, -6.291, 12.915], [-1.551, -6.26, 12.819], [6.201, -8.958, 12.956], [6.207, -3.603, 12.859], [3.12, -3.569, 12.907], [-0.012, -3.588, 12.942], [7.767, -6.277, 12.822], [1.538, -11.65, 12.885], [1.572, -0.891, 12.91], [9.286, -3.578, 12.907], [4.63, -11.651, 12.879], [-1.208, -15.386, 15.776], [-3.133, -12.069, 15.776], [4.223, -16.714, 15.785], [2.339, -13.329, 15.768], [0.411, -10.043, 15.77], [-4.644, -17.429, 15.789], [5.886, -11.322, 15.791], [0.797, -18.705, 15.789], [-1.932, -18.064, 18.71], [-3.876, -14.709, 18.714], [3.504, -19.405, 18.707], [1.56, -16.047, 18.704], [-0.381, -12.692, 18.702], [-2.315, -9.332, 18.705], [5.052, -14.034, 18.708], [3.119, -10.67, 18.706], [-1.15, -15.374, 21.466], [-3.089, -12.015, 21.466], [4.28, -16.718, 21.466], [2.341, -13.359, 21.466], [0.401, -10.0, 21.466], [-4.641, -17.39, 21.466], [5.831, -11.344, 21.466], [0.789, -18.733, 21.466], [-1.926, -18.061, 24.24], [-3.865, -14.702, 24.24], [3.504, -19.405, 24.24], [1.565, -16.046, 24.24], [-0.374, -12.687, 24.24], [-2.314, -9.328, 24.24], [5.056, -14.031, 24.24], [3.116, -10.672, 24.24]]}, "work_of_adhesion_is_capped": "The calculated work to part is larger than the metal's own work of cohesion, so the work of adhesion is the latter. The work to part is the interface's, and a margin of under about 0.1 J/m² doesn't settle which would break first.", "run_times": ["search of a film's placings with PET-MAD (122 atoms): 39 s on 16 vCPUs (Intel Xeon).", "r²SCAN+rVV10 relaxation of a slab, 5 runs (32 to 122 atoms): 29 to 256 s each on 16 vCPUs (AMD EPYC, Intel Xeon)."]}